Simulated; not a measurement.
{"formula": "CaAl2(CO3)2(OH)4·4H2O", "space_group": "P-1", "property": "electric field gradients and quadrupole couplings", "method": {"name": "r²SCAN+rVV10", "program": "dft", "known_error": "In our tests on 74 crystals, 83 quadrupole couplings of various elements lay typically 10% from the measured ones, and within 25% four times in five, though small ones can be far off."}, "notes": ["The gradients are for atoms at rest. Vzz is the tensor's principal value of largest size. A coupling is the size of eQVzz/h, for the isotope's tabulated quadrupole moment Q (Stone, IAEA, INDC(NDS)-0833, 2021). A site's number counts its element's sites in the structure's order.", "Our tests had no ²H. Where water or a CH₃, NH₃ or NH₄ group turns, a measured coupling is an average, and can be far smaller.", "The remaining notes are on the crystal's structure and ground state.", "The gap in r²SCAN+rVV10 is typically 20 to 30% too narrow, by our tests."], "caution": "Some of these results are doubtful; see the notes after them.", "values": {"sites": {"Ca": {"Vzz_1e21_V_per_m2": 1.9, "asymmetry": 0.38, "isotope": "43Ca", "quadrupole_coupling_size_MHz": 1.88, "highest_NQR_line_MHz": 0.397}, "Al1": {"Vzz_1e21_V_per_m2": 1.36, "asymmetry": 0.52, "Vzz_axis": "towards a neighbouring O", "isotope": "27Al", "quadrupole_coupling_size_MHz": 4.82, "highest_NQR_line_MHz": 1.38}, "Al2": {"Vzz_1e21_V_per_m2": -0.73, "asymmetry": 0.61, "Vzz_axis": "at 69° to its shortest bond (to O)", "isotope": "27Al", "quadrupole_coupling_size_MHz": 2.57, "highest_NQR_line_MHz": 0.725}, "H1": {"Vzz_1e21_V_per_m2": 2.64, "asymmetry": 0.12, "isotope": "2H", "quadrupole_coupling_size_MHz": 0.182, "highest_NQR_line_MHz": 0.142}, "H2": {"Vzz_1e21_V_per_m2": 3.25, "asymmetry": 0.12, "isotope": "2H", "quadrupole_coupling_size_MHz": 0.224, "highest_NQR_line_MHz": 0.175}, "H3": {"Vzz_1e21_V_per_m2": 3.53, "asymmetry": 0.1, "isotope": "2H", "quadrupole_coupling_size_MHz": 0.244, "highest_NQR_line_MHz": 0.189}, "H4": {"Vzz_1e21_V_per_m2": 3.57, "asymmetry": 0.09, "isotope": "2H", "quadrupole_coupling_size_MHz": 0.247, "highest_NQR_line_MHz": 0.191}, "H5": {"Vzz_1e21_V_per_m2": 2.92, "asymmetry": 0.02, "isotope": "2H", "quadrupole_coupling_size_MHz": 0.202, "highest_NQR_line_MHz": 0.153}, "H6": {"Vzz_1e21_V_per_m2": 3.14, "asymmetry": 0.04, "isotope": "2H", "quadrupole_coupling_size_MHz": 0.217, "highest_NQR_line_MHz": 0.165}, "H7": {"Vzz_1e21_V_per_m2": 3.33, "asymmetry": 0.03, "isotope": "2H", "quadrupole_coupling_size_MHz": 0.23, "highest_NQR_line_MHz": 0.175}, "H8": {"Vzz_1e21_V_per_m2": 3.41, "asymmetry": 0.04, "isotope": "2H", "quadrupole_coupling_size_MHz": 0.236, "highest_NQR_line_MHz": 0.179}, "H9": {"Vzz_1e21_V_per_m2": 3.09, "asymmetry": 0.12, "isotope": "2H", "quadrupole_coupling_size_MHz": 0.214, "highest_NQR_line_MHz": 0.167}, "H10": {"Vzz_1e21_V_per_m2": 2.87, "asymmetry": 0.14, "isotope": "2H", "quadrupole_coupling_size_MHz": 0.198, "highest_NQR_line_MHz": 0.155}, "H11": {"Vzz_1e21_V_per_m2": 3.25, "asymmetry": 0.11, "isotope": "2H", "quadrupole_coupling_size_MHz": 0.225, "highest_NQR_line_MHz": 0.175}, "H12": {"Vzz_1e21_V_per_m2": 3.66, "asymmetry": 0.1, "isotope": "2H", "quadrupole_coupling_size_MHz": 0.253, "highest_NQR_line_MHz": 0.196}, "C1": {"Vzz_1e21_V_per_m2": 2.83, "asymmetry": 0.33}, "C2": {"Vzz_1e21_V_per_m2": 2.82, "asymmetry": 0.38}, "O1": {"Vzz_1e21_V_per_m2": 12.6, "asymmetry": 0.47, "isotope": "17O", "quadrupole_coupling_size_MHz": 7.81, "highest_NQR_line_MHz": 2.25}, "O2": {"Vzz_1e21_V_per_m2": -11.2, "asymmetry": 0.97, "isotope": "17O", "quadrupole_coupling_size_MHz": 6.94, "highest_NQR_line_MHz": 1.85}, "O3": {"Vzz_1e21_V_per_m2": 12.9, "asymmetry": 0.75, "isotope": "17O", "quadrupole_coupling_size_MHz": 8.0, "highest_NQR_line_MHz": 2.21}, "O4": {"Vzz_1e21_V_per_m2": -12.9, "asymmetry": 0.75, "isotope": "17O", "quadrupole_coupling_size_MHz": 7.98, "highest_NQR_line_MHz": 2.2}, "O5": {"Vzz_1e21_V_per_m2": 8.71, "asymmetry": 0.32, "isotope": "17O", "quadrupole_coupling_size_MHz": 5.39, "highest_NQR_line_MHz": 1.59}, "O6": {"Vzz_1e21_V_per_m2": 9.35, "asymmetry": 0.35, "isotope": "17O", "quadrupole_coupling_size_MHz": 5.79, "highest_NQR_line_MHz": 1.7}, "O7": {"Vzz_1e21_V_per_m2": -12.3, "asymmetry": 0.85, "isotope": "17O", "quadrupole_coupling_size_MHz": 7.62, "highest_NQR_line_MHz": 2.07}, "O8": {"Vzz_1e21_V_per_m2": 9.6, "asymmetry": 0.37, "isotope": "17O", "quadrupole_coupling_size_MHz": 5.94, "highest_NQR_line_MHz": 1.74}, "O9": {"Vzz_1e21_V_per_m2": -12.4, "asymmetry": 0.92, "isotope": "17O", "quadrupole_coupling_size_MHz": 7.65, "highest_NQR_line_MHz": 2.05}, "O10": {"Vzz_1e21_V_per_m2": 9.97, "asymmetry": 0.44, "isotope": "17O", "quadrupole_coupling_size_MHz": 6.17, "highest_NQR_line_MHz": 1.79}, "O11": {"Vzz_1e21_V_per_m2": -11.9, "asymmetry": 0.96, "isotope": "17O", "quadrupole_coupling_size_MHz": 7.35, "highest_NQR_line_MHz": 1.96}, "O12": {"Vzz_1e21_V_per_m2": -12.3, "asymmetry": 0.86, "isotope": "17O", "quadrupole_coupling_size_MHz": 7.62, "highest_NQR_line_MHz": 2.06}, "O13": {"Vzz_1e21_V_per_m2": 12.9, "asymmetry": 0.64, "isotope": "17O", "quadrupole_coupling_size_MHz": 7.99, "highest_NQR_line_MHz": 2.24}, "O14": {"Vzz_1e21_V_per_m2": 13.3, "asymmetry": 0.71, "isotope": "17O", "quadrupole_coupling_size_MHz": 8.22, "highest_NQR_line_MHz": 2.28}}}, "structure": {"cell": {"a": 5.628, "b": 6.351, "c": 14.445, "alpha": 82.28, "beta": 84.13, "gamma": 85.4}, "sites": [["Ca", "2i", 0.1888, 0.391, 0.3956], ["Al", "2i", 0.0553, 0.3051, 0.7986], ["Al", "2i", 0.4472, 0.697, 0.2015], ["H", "2i", 0.0975, 0.9951, 0.3114], ["H", "2i", 0.0931, 0.827, 0.4492], ["H", "2i", 0.1287, 0.909, 0.6315], ["H", "2i", 0.1491, 0.2522, 0.0396], ["H", "2i", 0.1833, 0.0138, 0.1688], ["H", "2i", 0.2188, 0.391, 0.1804], ["H", "2i", 0.2637, 0.5771, 0.8634], ["H", "2i", 0.3027, -0.0046, 0.8612], ["H", "2i", 0.3161, 0.712, 0.4929], ["H", "2i", 0.3653, 0.6942, 0.7196], ["H", "2i", 0.4107, 0.2319, 0.0711], ["H", "2i", 0.4351, 0.9245, 0.7084], ["C", "2i", 0.2415, 0.7393, 0.0272], ["C", "2i", 0.3456, 0.3263, 0.62], ["O", "2i", 0.0274, 0.7258, 0.0693], ["O", "2i", 0.0448, 0.0637, 0.3692], ["O", "2i", 0.1337, 0.3494, 0.6629], ["O", "2i", 0.1428, 0.6992, 0.4912], ["O", "2i", 0.1732, 0.8873, 0.2171], ["O", "2i", 0.2068, 0.4961, 0.2255], ["O", "2i", 0.2403, 0.2299, 0.0947], ["O", "2i", 0.2834, 0.5013, 0.8078], ["O", "2i", 0.2719, 0.7647, 0.9382], ["O", "2i", 0.319, 0.1044, 0.8065], ["O", "2i", 0.3764, 0.2932, 0.5353], ["O", "2i", 0.4316, 0.8067, 0.6714], ["O", "2i", 0.4266, 0.7269, 0.0736], ["O", "2i", 0.469, 0.6594, 0.3347]], "relaxed_in": "r²SCAN+rVV10", "starting_structure": "a calculated one from the Materials Project"}, "ground_state": {"method": "r²SCAN+rVV10", "program": "dft", "energy_above_hull_meV_per_atom": 0, "magnetic_order": "none"}, "notes_on_the_results": {"notes": ["By Löwdin's projections, Al1's p orbital along the axis of Vzz holds 0.41 electrons, and the two across it 0.40 each on average; Al2's p orbital along the axis of Vzz holds 0.41 electrons, and the two across it 0.41 each on average. These counts move charge from anions to cations, so they compare only between sites with like neighbours, and to about 0.03 electron. In our tests an imbalance of under 0.2 electron followed the gradient poorly.", "Where the asymmetry is near 1, Vzz's sign and axis say little."]}, "run_times": {"this_property": ["r²SCAN+rVV10 single point with electric field gradients (62 atoms, 80 k-points): 26 s on 16 vCPUs (AMD EPYC).", "r²SCAN+rVV10 single point (62 atoms, 80 k-points): 44 s on 16 vCPUs (AMD EPYC).", "Together these used 19 vCPU-minutes."]}}